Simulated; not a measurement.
{"series": "Competing phases: rutile TiO₂ with 1 Ga for Ti and 1 M for Ti in 8 formula units, in the lowest arrangement found, stress-free", "what_changes": "M", "about": "These values are gathered from the members' own records, and the series may have further members that aren't given here. A pair of members is compared in the methods that have both. The methods disagree on it if two put it in opposite orders, each by more than any stated margin, and it's otherwise too close to tell if one is within that margin. Signs are counted likewise. A percentage is null where the mean size is within the margin. Agreement between methods doesn't show that they're right.", "quantities": [{"quantity": "the anatase phase's energy over the rutile one's, in meV per formula unit", "methods_and_checks": ["DFT in VASP at 0 K, in small ordered cells, from structures that the learned potential PET-MAD proposed. Each functional has its own relaxations, but for HSE06, which is on the r²SCAN+rVV10 structures. Of the checks against measurements that bear on such cells, r²SCAN+rVV10 passed none and missed 1, as the members' records say. A doped cell is one arrangement in one shape of cell, either of which can decide the sign of a change. Every method here puts undoped anatase, brookite and α-PbO₂-type TiO₂ below rutile, though all three are measured to lie above it."], "members": [{"member": "P", "r²SCAN+rVV10": -5.4, "PBEsol": -40.8, "LDA": 22.0, "HSE06": -111.8}, {"member": "Sb", "r²SCAN+rVV10": 71.8, "PBEsol": 5.9, "LDA": 37.4, "HSE06": -15.3}, {"member": "Ta", "note": "As the cell repeats, its added Ga and Ta atoms form endless rows of sites under 4.7 Å apart.", "r²SCAN+rVV10": 11.1, "PBEsol": -48.8, "LDA": -20.7, "HSE06": -79.0}, {"member": "V", "r²SCAN+rVV10": 37.1, "PBEsol": -19.0, "LDA": 2.5, "HSE06": -39.5}], "agreement": {"margin": 1.5, "all methods": {"on_each_member's_sign": {"agree": 0, "disagree": 4}, "on_each_pair's_order": {"agree": 4, "disagree": 2}}, "PBEsol against r²SCAN+rVV10": {"on_each_member's_sign": {"agree": 2, "disagree": 2}, "on_each_pair's_order": {"agree": 5, "disagree": 1}, "mean_difference": -54.3, "mean_absolute_difference_as_percent_of_the_mean_size": 173.3, "mean_absolute_difference_in_changes_between_members_as_percent_of_their_mean_size": 37.0}, "LDA against r²SCAN+rVV10": {"on_each_member's_sign": {"agree": 2, "disagree": 2}, "on_each_pair's_order": {"agree": 4, "disagree": 2}, "mean_difference": -18.4, "mean_absolute_difference_as_percent_of_the_mean_size": 102.2, "mean_absolute_difference_in_changes_between_members_as_percent_of_their_mean_size": 73.2}, "HSE06 against r²SCAN+rVV10": {"on_each_member's_sign": {"agree": 1, "disagree": 3}, "on_each_pair's_order": {"agree": 6, "disagree": 0}, "mean_difference": -90.0, "mean_absolute_difference_as_percent_of_the_mean_size": 287.2, "mean_absolute_difference_in_changes_between_members_as_percent_of_their_mean_size": 35.9}}}, {"quantity": "the α-PbO₂-type phase's energy over the rutile one's, in meV per formula unit", "methods_and_checks": ["DFT in VASP at 0 K, in small ordered cells, from structures that the learned potential PET-MAD proposed. Each functional has its own relaxations, but for HSE06, which is on the r²SCAN+rVV10 structures. Of the checks against measurements that bear on such cells, r²SCAN+rVV10 passed none and missed 1, as the members' records say. A doped cell is one arrangement in one shape of cell, either of which can decide the sign of a change. Every method here puts undoped anatase, brookite and α-PbO₂-type TiO₂ below rutile, though all three are measured to lie above it."], "members": [{"member": "P", "note": "The α-PbO₂-type cell ends in another form in r²SCAN+rVV10 than in PBEsol and the LDA, so their values are for different structures, in which some distances differ by about 1.3 Å or more, even at one volume. The α-PbO₂-type cell is partly rebuilt, since in r²SCAN+rVV10 its framework has 1 bond that the ideal phase lacks. ", "r²SCAN+rVV10": -24.0, "PBEsol": -2.5, "LDA": -22.7, "HSE06": -25.0}, {"member": "Sb", "r²SCAN+rVV10": -15.6, "PBEsol": -12.7, "LDA": -22.1, "HSE06": 5.3}, {"member": "Ta", "note": "As the cell repeats, its added Ga and Ta atoms form endless rows of sites under 4.7 Å apart.", "r²SCAN+rVV10": -31.5, "PBEsol": -27.1, "LDA": -35.6, "HSE06": -11.6}, {"member": "V", "r²SCAN+rVV10": -35.8, "PBEsol": -28.5, "LDA": -42.0, "HSE06": -9.5}], "agreement": {"margin": 1.5, "all methods": {"on_each_member's_sign": {"agree": 3, "disagree": 1}, "on_each_pair's_order": {"agree": 2, "disagree": 4}}, "PBEsol against r²SCAN+rVV10": {"on_each_member's_sign": {"agree": 4, "disagree": 0}, "on_each_pair's_order": {"agree": 4, "disagree": 1, "too_close_to_tell": 1}, "mean_difference": 9.02, "mean_absolute_difference_as_percent_of_the_mean_size": 33.8, "mean_absolute_difference_in_changes_between_members_as_percent_of_their_mean_size": 86.2}, "LDA against r²SCAN+rVV10": {"on_each_member's_sign": {"agree": 4, "disagree": 0}, "on_each_pair's_order": {"agree": 5, "disagree": 0, "too_close_to_tell": 1}, "mean_difference": -3.88, "mean_absolute_difference_as_percent_of_the_mean_size": 16.9, "mean_absolute_difference_in_changes_between_members_as_percent_of_their_mean_size": 37.4}, "HSE06 against r²SCAN+rVV10": {"on_each_member's_sign": {"agree": 3, "disagree": 1}, "on_each_pair's_order": {"agree": 3, "disagree": 3}, "mean_difference": 16.5, "mean_absolute_difference_as_percent_of_the_mean_size": 63.7, "mean_absolute_difference_in_changes_between_members_as_percent_of_their_mean_size": 121.7}}}]}